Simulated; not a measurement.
{"formula": "Y2NiAlSi", "space_group": "Imm2", "property": "orbital make-up of the electronic states", "method": {"name": "r²SCAN, with Löwdin's projections of the states", "program": "our DFT code", "known_error": "In our tests on 61 crystals, our DFT code and VASP agreed within 0.05 eV on a centre and 1 point on a share nine times in ten, but another choice of orbitals often changes a share by 10 to 60% of itself, and typically moves a centre by 0.1 eV, or by 0.3 for an early metal's d and 0.7 for a metal's p."}, "notes": ["Our DFT code projects the states on free atoms' orbitals, made orthogonal by Löwdin's method, and our own script averages over energy, so counts and shares are approximate.", "A shell's centre is the mean energy of the middle 80% of its filled states, over all its element's atoms, and its marks are the means around their 10% and 90% points. Its count includes its share of the bonds, so a formally empty shell has one too.", "Energies are from the Fermi level, and states are counted down to −12 eV, or −17 for Y 4d, Al 3p and Si 3p. A shell may have gaps between its marks, so its centre is a mean and needn't be a level. Weight in a distant band can pull a mark far out, and the centre too.", "Densities of states are of both spins, and are converged to about 5%, except beside narrow peaks and in dips. Those at the Fermi level are averaged over about 0.1 eV, so beside a steep edge they take in its tail.", "The rest of the states lies in shells that aren't named, such as most elements' outer s, or in no orbital, as between the atoms. Most metals' empty p shells aren't projected on, so their neighbours' counts and shares take in part of that weight.", "The d shell of Y is wide enough to take in part of the neighbours' states, so its weight in the filled states and at the Fermi level can be too high."], "caution": "The crystal's structure or ground state is in some doubt; see the notes after the results.", "values": {"filled_shells": {"Y 4d": {"electrons_per_atom": 2.1, "centre_eV": -2.11, "lower_mark_eV": -5.9, "upper_mark_eV": -0.3}, "Ni 3d": {"electrons_per_atom": 8.9, "centre_eV": -1.9, "lower_mark_eV": -2.8, "upper_mark_eV": -1.0}, "Al 3p": {"electrons_per_atom": 2.4, "centre_eV": -2.65, "lower_mark_eV": -6.8, "upper_mark_eV": -0.6}, "Si 3p": {"electrons_per_atom": 3.1, "centre_eV": -2.98, "lower_mark_eV": -5.6, "upper_mark_eV": -0.9}}, "states_at_the_fermi_level_per_eV_per_atom": 0.57, "mean_states_per_eV_per_atom_in_ranges_from_the_fermi_level": {"−1.5 to 0 eV": 0.75, "−0.3 to 0 eV": 0.6, "0 to 0.3 eV": 0.6, "0 to 1.5 eV": 0.62}, "shares_at_the_fermi_level_percent": {"Y 4d": 55, "Ni 3d": 14, "Al 3p": 8, "Si 3p": 8, "the rest": 15}, "states_at_the_fermi_level_per_eV_per_atom_of_its_element": {"Y 4d": 0.78, "Ni 3d": 0.4, "Al 3p": 0.24, "Si 3p": 0.23}}, "structure": {"cell": {"a": 4.026, "b": 8.747, "c": 5.599}, "sites": [["Y", "4d", 0, 0.2938, 0], ["Ni", "2a", 0, 0, 0.2923], ["Al", "2b", 0, 0.5, 0.5126], ["Si", "2a", 0, 0, 0.7177]], "relaxed_in": "r²SCAN", "starting_structure": "a calculated one from the Open Quantum Materials Database"}, "ground_state": {"method": "r²SCAN", "program": "our DFT code", "energy_above_hull_meV_per_atom": 110, "magnetic_order": "ferromagnetic", "kind_of_order_is_decided_in_this_method": false}, "notes_on_the_results": {"notes": ["Within 1.5 eV of the Fermi level the density of states, per eV and atom and averaged over about 0.1 eV, is highest (1.21) at the lower end of that range. Within 1.5 eV of the Fermi level it is lowest (0.38) at the upper end of that range.", "The remaining notes are on the crystal's structure and ground state.", "The magnetic order is undecided, since a rougher run with opposed spins, which are slight within the atomic spheres, ended near or below parallel spins and wasn't followed up. DFT often gives a metal weak moments that the real one lacks, so this one's may not be real."]}, "run_times": {"this_property": ["Our DFT code, r²SCAN single point with density of states, 2 runs (5 atoms, 20×20×20 k-mesh for the density of states, spin-polarised): 1.9 min (11×11×11 k-mesh) and 4.6 min (16×16×16 k-mesh) on 16 vCPUs."]}}